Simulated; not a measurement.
{"material": "amorphous SiO₂/largely crystalline HfO₂ with an oxide layer of 50% Gd and 50% La", "family": "dipole layers between amorphous silica and largely crystalline hafnia", "design": {"dopant": "La", "codopant": "Gd", "share": 50}, "added_cations_1e14_per_cm2": {"Gd": 3.63, "La": 3.63}, "method": "Learned potentials made this structure. NEP89 quenched the two films, and PET-MAD relaxed them, and then, with every mass set to 25 u, melted the middle of the stack at 5000 K, held it at 3200 K for 4.5 ps, cooled it to 1400 K in 9 ps and then to 100 K, and relaxed it. r²SCAN in VASP at 420 eV (PAW, Γ point, dipole correction) then relaxed it for up to 12 steps, towards 0.12 eV/Å. Atoms tagged 0 stayed where the potentials put them, and those tagged 2 moved as one body. A threshold shift is the vacuum step of a blank, which is the same stack with a layer of HfO₂, less this stack's. The learned potential is poor for open 4f shells, so it melted Y in place of Gd, and only the DFT relaxation tells the two apart. There Gd is trivalent, with its 4f electrons held in the core, so their levels are left out of the gap. Our DFT code has no PAW file of Eu, Gd or Yb with 4f in the core, so VASP calculated these cells. The undoped ones are our DFT code's.", "check_against_measurements": "This method missed its check: for six elements, differences between mean shifts were 0.32 V off, where 0.25 was allowed and predicting no change gives 0.44. That supports a large change's direction, and not its size. The other quantities are unchecked. Measured with Gd alone, in other stacks: about −0.35 V from a cap of unknown dose, though +0.11 V without the gate's silicon overlayer (Caraveo-Frescas et al., Applied Physics Letters, 2012).", "limits": "There is no silicon channel, gate metal or fixed charge, and the layer was put at the interface by hand. The potentials have no explicit long-range electrostatics. PET-MAD's energies favour large dipoles more than r²SCAN's do, so it probably exaggerates differences between layers. The slab's free faces can set its gap. The melt's height is fixed by an assumed volume for each oxide, which the added thickness mostly repeats.", "note": "This is one small glass. Its step scatters from glass to glass by 0.6 to 1.2 V, depending on the layer, so only the mean of many is a prediction. A state's shares are of its weight inside VASP's PAW spheres, and another division would give other shares.", "zero_of_the_shifts": "The blank only adds HfO₂ to HfO₂, which should shift nothing, yet its vacuum step lies 0.26 ± 0.05 V from that of the stack with no layer, for an unknown cause. So the zero of these shifts is unsure by about that much, and those from the blank were mostly more negative than the measured ones.", "threshold_shift_of_all_cells_V": {"mean": -0.617, "standard_error": 0.077, "cells": 128, "mean_from_the_stack_with_no_layer": -0.352}, "r2SCAN": {"vacuum_step_hafnia_less_silica_eV": -1.441, "slab_gap_eV": 3.694, "highest_filled_state_shares": {"O": 0.86, "Si": 0.0, "Hf": 0.03, "Gd": 0.05, "La": 0.06}, "lowest_empty_state_shares": {"O": 0.14, "Si": 0.0, "Hf": 0.86, "Gd": 0.0, "La": 0.0}, "threshold_shift_V": -0.13, "largest_force_left_eV_per_angstrom": 0.191, "dopants": {"Gd": {"effective_coordination_number": 4.66, "oxygen_bond_angstrom": 2.27, "share_of_its_oxygens_on_Si": 0.44, "share_of_its_oxygens_on_Hf": 0.44}, "La": {"effective_coordination_number": 4.86, "oxygen_bond_angstrom": 2.382, "share_of_its_oxygens_on_Si": 0.47, "share_of_its_oxygens_on_Hf": 0.47}}, "Si_O_Si_bridges": 42, "oxygens_on_one_Si": 12, "O_O_bonds": 0}, "structure_from_the_learned_potentials": {"cell_angstrom": [10.5, 10.5, 30.0], "elements": "O Si Si O O Si Si O O Si O O O O O O Si Si O O O O O Si O O O O O Si O O Si Si Si O O O O O Si O Si O O Si O Si O O O O O O Si Si Si O Si O Si O O O O O Si Si Si O O O O O O O Hf O O Hf Hf O Hf O Hf O O Hf O O O Hf O O Hf O Hf O O Hf O O O O Hf O O O Hf Hf O O O Hf O Hf O Hf O O O Hf O Hf O Hf O O O Hf O O Hf O O Hf O Hf O O O Hf O O O Gd O O La O O La O O La Gd O La Gd Gd O O O O", "tags": "01110110100100100000110011110000010110001101001101000110001101001101100012212112121121211212222111121122221221122221211121122112121112212211212211111111111111111111", "positions_angstrom": [[3.617, 1.126, 7.63], [7.77, 1.755, 15.603], [7.04, 6.004, 11.945], [8.302, 0.637, 10.665], [2.63, 7.328, 5.803], [6.127, 7.385, 14.387], [1.401, 1.103, 10.992], [6.095, 4.151, 6.04], [6.402, 10.033, 12.082], [1.507, 3.139, 6.426], [9.418, 0.23, 6.257], [2.139, 8.207, 10.282], [2.141, 4.634, 6.187], [0.182, 6.115, 6.249], [6.251, 2.882, 10.343], [10.441, 2.784, 6.093], [6.279, 2.517, 6.23], [1.749, 6.162, 6.579], [7.219, 9.412, 7.108], [8.988, 1.961, 8.18], [0.939, 10.086, 11.288], [6.3, 1.146, 15.427], [2.459, 2.173, 5.529], [8.832, 9.543, 7.209], [3.799, 0.028, 12.913], [4.502, 8.555, 11.256], [8.405, 5.882, 11.012], [1.816, 8.178, 12.976], [9.32, 8.074, 6.813], [2.61, 7.685, 8.898], [4.846, 8.746, 6.57], [6.202, 2.205, 7.829], [6.778, 5.261, 7.03], [4.947, 9.455, 12.52], [9.443, 6.507, 7.185], [0.125, 1.61, 10.075], [6.952, 4.495, 12.443], [1.699, 2.822, 8.021], [9.465, 6.393, 8.816], [7.808, 2.2, 5.778], [7.966, 9.756, 11.614], [5.824, 6.334, 10.942], [3.26, 8.761, 6.346], [8.145, 8.428, 10.576], [5.09, 1.649, 5.514], [9.194, 1.832, 6.555], [2.689, 1.51, 10.052], [1.206, 8.493, 11.559], [9.324, 9.931, 8.708], [10.46, 7.511, 11.148], [3.969, 6.852, 9.212], [2.619, 8.9, 7.824], [6.53, 4.688, 8.53], [8.837, 9.52, 12.911], [2.703, 1.052, 13.655], [3.077, 2.262, 8.657], [6.088, 8.315, 7.476], [6.265, 6.781, 6.986], [9.164, 7.17, 10.299], [9.631, 2.978, 12.257], [3.602, 1.123, 5.999], [7.013, 8.027, 15.53], [8.343, 5.433, 6.686], [1.749, 6.509, 8.187], [1.788, 1.718, 12.456], [10.041, 5.255, 14.312], [5.746, 3.326, 8.907], [9.338, 0.875, 9.419], [5.084, 7.528, 10.169], [5.972, 8.356, 9.109], [3.092, 10.142, 5.496], [4.138, 3.494, 8.757], [1.513, 6.158, 20.86], [0.229, 7.922, 22.48], [0.277, 9.673, 24.435], [9.563, 9.416, 20.073], [1.643, 9.672, 22.96], [6.435, 0.82, 18.646], [8.176, 2.282, 17.095], [6.892, 2.665, 22.979], [0.383, 7.955, 20.403], [5.481, 0.92, 22.49], [7.598, 2.705, 18.918], [3.94, 4.45, 18.9], [9.484, 4.416, 24.071], [1.736, 8.01, 18.906], [8.336, 9.669, 24.5], [0.242, 4.543, 20.291], [3.772, 1.187, 19.146], [8.003, 4.415, 22.692], [4.676, 7.177, 18.521], [6.892, 6.166, 22.978], [3.079, 9.67, 24.495], [8.338, 6.169, 24.5], [1.643, 2.671, 22.958], [6.672, 9.703, 20.812], [5.488, 7.833, 20.253], [2.843, 6.251, 16.855], [5.116, 3.574, 16.249], [6.895, 9.667, 22.974], [4.196, 9.424, 20.224], [6.559, 4.6, 18.654], [5.522, 2.665, 24.451], [5.476, 4.415, 22.492], [1.642, 6.172, 22.96], [2.758, 7.922, 22.676], [1.158, 4.941, 18.622], [8.007, 7.917, 22.687], [9.482, 7.918, 24.07], [5.275, 4.643, 20.349], [6.706, 6.11, 20.812], [5.478, 7.911, 22.492], [8.337, 2.665, 24.504], [9.484, 0.918, 24.069], [5.523, 6.164, 24.451], [2.684, 9.905, 18.892], [0.226, 4.42, 22.479], [5.293, 0.709, 20.345], [8.813, 1.29, 19.703], [9.586, 6.442, 20.198], [0.279, 2.671, 24.436], [9.734, 3.408, 14.138], [6.232, 2.679, 20.631], [4.225, 4.419, 24.073], [5.521, 9.668, 24.442], [2.821, 6.168, 19.015], [8.941, 4.049, 19.56], [2.76, 0.919, 22.674], [3.247, 9.87, 17.029], [4.225, 7.918, 24.073], [4.128, 6.276, 20.748], [8.983, 9.927, 17.205], [0.158, 0.858, 20.328], [2.756, 4.424, 22.676], [0.278, 6.169, 24.437], [8.009, 9.849, 18.867], [0.231, 0.925, 22.478], [4.226, 0.918, 24.071], [1.046, 0.635, 18.537], [1.008, 2.676, 20.761], [8.009, 0.918, 22.684], [8.052, 6.056, 18.979], [3.08, 2.67, 24.487], [3.08, 6.172, 24.492], [1.478, 9.789, 20.851], [0.264, 0.95, 16.402], [7.123, 7.101, 13.103], [8.863, 6.076, 17.28], [5.505, 3.501, 14.068], [7.216, 7.958, 18.945], [9.027, 0.894, 15.02], [0.393, 5.674, 16.368], [0.414, 2.952, 15.72], [5.35, 6.016, 14.785], [4.436, 1.476, 16.776], [4.977, 5.58, 16.953], [0.33, 8.107, 15.652], [2.47, 8.401, 15.154], [8.908, 8.978, 15.058], [8.234, 3.51, 10.876], [3.611, 2.142, 14.416], [4.998, 8.48, 13.847], [1.782, 0.294, 14.771], [7.792, 3.14, 14.701]]}, "structure_after_r2SCAN": {"cell_angstrom": [10.5, 10.5, 30.0], "elements": "O Si Si O O Si Si O O Si O O O O O O Si Si O O O O O Si O O O O O Si O O Si Si Si O O O O O Si O Si O O Si O Si O O O O O O Si Si Si O Si O Si O O O O O Si Si Si O O O O O O O Hf O O Hf Hf O Hf O Hf O O Hf O O O Hf O O Hf O Hf O O Hf O O O O Hf O O O Hf Hf O O O Hf O Hf O Hf O O O Hf O Hf O Hf O O O Hf O O Hf O O Hf O Hf O O O Hf O O O Gd O O La O O La O O La Gd O La Gd Gd O O O O", "tags": "01110110100100100000110011110000010110001101001101000110001101001101100012212112121121211212222111121122221221122221211121122112121112212211212211111111111111111111", "positions_angstrom": [[3.617, 1.126, 7.63], [7.775, 1.91, 15.637], [7.071, 6.068, 11.928], [8.35, 0.671, 10.684], [2.63, 7.328, 5.803], [6.037, 7.48, 14.3], [1.424, 1.138, 10.98], [6.095, 4.151, 6.04], [6.391, 10.101, 11.973], [1.507, 3.139, 6.426], [9.418, 0.23, 6.257], [2.125, 8.249, 10.258], [2.141, 4.634, 6.187], [0.182, 6.115, 6.249], [6.262, 2.887, 10.343], [10.441, 2.784, 6.093], [6.279, 2.517, 6.23], [1.749, 6.162, 6.579], [7.219, 9.412, 7.108], [8.988, 1.961, 8.18], [0.998, 10.132, 11.377], [6.387, 1.112, 15.612], [2.459, 2.173, 5.529], [8.832, 9.543, 7.209], [3.823, 0.178, 12.74], [4.49, 8.559, 11.246], [8.44, 5.958, 11.021], [1.906, 8.152, 12.958], [9.32, 8.074, 6.813], [2.61, 7.685, 8.898], [4.846, 8.746, 6.57], [6.202, 2.205, 7.829], [6.778, 5.261, 7.03], [4.941, 9.56, 12.428], [9.443, 6.507, 7.185], [0.149, 1.603, 10.052], [7.005, 4.553, 12.401], [1.699, 2.822, 8.021], [9.465, 6.393, 8.816], [7.808, 2.2, 5.778], [7.975, 9.808, 11.631], [5.847, 6.349, 10.919], [3.26, 8.761, 6.346], [8.173, 8.481, 10.593], [5.09, 1.649, 5.514], [9.194, 1.832, 6.555], [2.71, 1.474, 10.022], [1.25, 8.526, 11.575], [9.324, 9.931, 8.708], [10.481, 7.574, 11.165], [3.969, 6.852, 9.212], [2.619, 8.9, 7.824], [6.53, 4.688, 8.53], [8.75, 9.59, 12.994], [2.767, 1.196, 13.524], [3.077, 2.262, 8.657], [6.088, 8.315, 7.476], [6.265, 6.781, 6.986], [9.196, 7.226, 10.3], [9.67, 3.097, 12.253], [3.602, 1.123, 5.999], [6.825, 7.963, 15.592], [8.343, 5.433, 6.686], [1.749, 6.509, 8.187], [1.836, 1.891, 12.364], [9.799, 5.35, 14.368], [5.746, 3.326, 8.907], [9.352, 0.877, 9.416], [5.083, 7.534, 10.165], [5.972, 8.356, 9.109], [3.092, 10.142, 5.496], [4.138, 3.494, 8.757], [1.466, 6.698, 20.787], [0.164, 8.478, 22.392], [0.213, 10.229, 24.347], [9.522, 9.962, 20.082], [1.579, 10.227, 22.872], [6.387, 1.319, 18.618], [8.128, 2.668, 17.056], [6.828, 3.221, 22.891], [0.334, 8.478, 20.333], [5.416, 1.476, 22.402], [7.569, 3.218, 18.834], [3.934, 4.983, 18.824], [9.42, 4.972, 23.983], [1.713, 8.531, 18.876], [8.272, 10.225, 24.413], [0.193, 5.084, 20.213], [3.722, 1.685, 19.104], [7.939, 4.97, 22.604], [4.652, 7.685, 18.426], [6.828, 6.722, 22.89], [3.014, 10.226, 24.407], [8.274, 6.725, 24.412], [1.579, 3.226, 22.87], [6.622, 10.241, 20.758], [5.442, 8.352, 20.153], [2.817, 6.688, 16.775], [5.12, 3.863, 16.194], [6.831, 10.223, 22.886], [4.174, 9.94, 20.126], [6.551, 5.128, 18.569], [5.458, 3.221, 24.363], [5.412, 4.97, 22.404], [1.578, 6.728, 22.872], [2.694, 8.478, 22.588], [1.151, 5.442, 18.571], [7.942, 8.473, 22.599], [9.418, 8.474, 23.982], [5.263, 5.181, 20.267], [6.669, 6.642, 20.736], [5.414, 8.466, 22.404], [8.272, 3.22, 24.416], [9.42, 1.474, 23.981], [5.458, 6.719, 24.363], [2.588, 10.452, 18.908], [0.162, 4.976, 22.391], [5.251, 1.236, 20.284], [8.742, 1.827, 19.675], [9.549, 6.972, 20.123], [0.215, 3.227, 24.348], [9.667, 3.478, 14.139], [6.205, 3.221, 20.556], [4.161, 4.975, 23.985], [5.457, 10.223, 24.354], [2.794, 6.691, 18.927], [8.925, 4.576, 19.427], [2.696, 1.475, 22.586], [2.895, 10.443, 16.975], [4.161, 8.474, 23.985], [4.093, 6.806, 20.649], [8.949, 10.222, 17.24], [0.076, 1.411, 20.281], [2.692, 4.979, 22.589], [0.214, 6.725, 24.349], [7.971, 10.364, 18.887], [0.167, 1.481, 22.391], [4.162, 1.474, 23.983], [0.958, 1.155, 18.536], [0.953, 3.225, 20.7], [7.945, 1.473, 22.596], [8.036, 6.59, 18.888], [3.015, 3.226, 24.399], [3.015, 6.728, 24.404], [1.432, 10.331, 20.785], [0.476, 1.08, 16.291], [7.088, 7.19, 13.072], [8.924, 6.682, 17.232], [5.448, 3.743, 13.965], [7.186, 8.48, 18.92], [9.09, 1.132, 15.053], [0.356, 5.916, 16.272], [0.518, 3.113, 15.595], [5.16, 6.14, 14.575], [4.497, 1.768, 16.751], [4.975, 5.943, 16.866], [0.309, 8.339, 15.587], [2.468, 8.628, 15.135], [8.768, 9.102, 15.213], [8.293, 3.564, 10.796], [3.68, 2.247, 14.338], [5.0, 8.67, 13.81], [1.808, 0.394, 14.546], [7.682, 3.19, 14.598]]}, "run_times": ["melt and quench of 2 cells with the learned potential PET-MAD, 64 runs (164 atoms): 2,233 to 5,214 s each on 4 vCPUs (AMD EPYC, Intel Xeon).", "r²SCAN relaxation in VASP, 128 runs (164 atoms): 1,324 to 6,794 s each on 16 vCPUs (AMD EPYC, Intel Xeon).", "HSE06 single point in VASP, 4 runs (164 atoms): 1,535 to 2,508 s each on 16 vCPUs (AMD EPYC)."]}